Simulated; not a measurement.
{"formula": "BaLaBiNiO6", "space_group": "P1", "property": "electronic permittivity and Born charges", "method": {"name": "HSE06 perturbation theory, with the ions held, on the structure from r²SCAN+U (U = 2.4 eV on Ni), in its magnetic order", "program": "dft", "known_error": "In our tests of HSE06 on 15 magnetic insulators, beside four in which it gave no value or didn't finish, the electronic permittivity was typically 6% from the measured one, and no crystal's mean error was much over 10%, except in two compounds of Eu, whose values were 20 and 51% too high."}, "notes": ["The indices and the reflectance, at normal incidence, hold well below the gap and above the vibrations, and the polarisability is by Clausius and Mossotti's relation. A single permittivity is a mean over directions, and the single index and the reflectance follow from the mean electronic permittivity. The principal indices are listed lowest first, and the birefringence is their spread.", "Tensors have x along a and y in the plane of a and b, and a Born tensor is that of the atom at its site's listed position, with a row for each direction of the field. An element's sites are numbered in the structure's order.", "The structure's stability wasn't tested in HSE06.", "The values leave out spin–orbit coupling.", "The remaining notes are on the crystal's structure and ground state.", "In our tests on oxides of divalent Mn or Ni, the gap in r²SCAN with a U was mostly too narrow, by up to 1.8 eV.", "r²SCAN+U can choose the wrong magnetic order, or give one to a crystal that really has none."], "caution": "Some of these results are doubtful; see the notes after them.", "values": {"electronic_permittivity": 4.98, "refractive_index": 2.23, "principal_refractive_indices": [2.206, 2.218, 2.267], "birefringence": 0.06, "reflectance_below_the_gap": 0.145, "electronic_polarisability_Å3_per_formula_unit": 18.8, "electronic_permittivity_tensor": [[4.91, -0.01, 0.05], [-0.01, 4.91, 0.07], [0.05, 0.07, 5.1]], "born_charges_e": [{"site": "Ba", "mean": 2.72, "tensor": [[2.65, -0.1, -0.12], [-0.02, 2.63, 0.05], [-0.06, 0.1, 2.9]]}, {"site": "La", "mean": 4.21, "tensor": [[4.08, -0.24, -0.03], [0.2, 4.08, 0.02], [0.13, 0.23, 4.47]]}, {"site": "Bi", "mean": 4.65, "tensor": [[4.65, -0.08, 0.09], [0.11, 4.67, 0.13], [0.17, 0.16, 4.62]]}, {"site": "Ni", "mean": 2.49, "tensor": [[2.48, 0.24, 0.01], [-0.24, 2.48, 0.02], [-0.16, -0.14, 2.52]]}, {"site": "O1", "mean": -2.34, "tensor": [[-2.49, -0.4, -0.1], [-0.51, -2.32, 0.01], [-0.14, -0.01, -2.21]]}, {"site": "O2", "mean": -2.34, "tensor": [[-2.29, 0, -0.1], [0.01, -1.84, 0.02], [-0.18, -0.08, -2.9]]}, {"site": "O3", "mean": -2.32, "tensor": [[-1.85, -0.02, -0.07], [0.03, -2.27, -0.09], [-0.03, -0.16, -2.86]]}, {"site": "O4", "mean": -2.37, "tensor": [[-2.63, -0.24, 0.41], [-0.27, -2.31, -0.22], [0.39, -0.21, -2.17]]}, {"site": "O5", "mean": -2.38, "tensor": [[-2.3, 0.51, 0.07], [0.34, -2.65, 0.29], [0.06, 0.31, -2.18]]}, {"site": "O6", "mean": -2.32, "tensor": [[-2.3, 0.34, -0.17], [0.35, -2.48, -0.24], [-0.18, -0.2, -2.19]]}]}, "structure": {"cell": {"a": 5.783, "b": 5.785, "c": 5.802, "alpha": 119.53, "beta": 119.63, "gamma": 90.36}, "sites": [["Ba", "1a", 0, 0, 0], ["La", "1a", 0.4877, 0.5181, 0.0034], ["Bi", "1a", 0.7516, 0.2515, 0.5027], ["Ni", "1a", 0.2499, 0.7521, 0.5026], ["O", "1a", 0.0493, 0.4485, 0.4939], ["O", "1a", 0.0517, 0.5197, 0.0062], ["O", "1a", 0.4772, 0.9534, 0.9995], ["O", "1a", 0.4914, 0.0972, 0.5899], ["O", "1a", 0.5337, 0.5333, 0.4648], ["O", "1a", 0.9302, 0.9258, 0.462]], "relaxed_in": "r²SCAN+U (U = 2.4 eV on Ni)", "starting_structure": "a calculated one from the Alexandria database"}, "ground_state": {"method": "r²SCAN+U", "program": "dft", "energy_above_hull_meV_per_atom": 33, "magnetic_order": "antiferromagnetic"}, "notes_on_the_results": {"notes": ["Where the gap without exact exchange is narrow or closed, as it is here, HSE06's electronic permittivity can be far off. In our test on PbS, as HSE06 relaxed it, it was 24% too low.", "The remaining notes are on the crystal's structure and ground state.", "The crystal's relaxation began in space group Cm with 10 atoms in the primitive cell, and didn't keep that symmetry."]}, "run_times": {"this_property": ["HSE06 single point (20 atoms, 36 k-points, spin-polarised): 69 s on 16 vCPUs (Intel Xeon).", "HSE06 DFPT permittivity and Born charges with their ground state (20 atoms, 36 k-points, further k-points of its own for the field's response, spin-polarised): 17 min on 32 vCPUs (Intel Xeon).", "Together these used 9.6 vCPU-hours."]}}